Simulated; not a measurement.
{"formula": "CsNaWF6", "space_group": "P-31c", "property": "relaxed structure and formation energy", "method": {"name": "r²SCAN+U (U = 3 eV on W)", "program": "dft", "known_error": "On oxides and halides with a U in our tests, it missed measured formation enthalpies by 0.03 eV per atom and volumes by 1% on average. Its competing phases and elements may have used any of our builds. Put on one zero, their energies agreed within 0.13 meV per atom in nine of ten, but about one magnetic run in fifty ended in another state."}, "notes": ["A learned potential took the relaxation's first steps, and DFT finished it. No distortion of lower symmetry was looked for, except any that an order of spins or orbitals brings, so the crystal may be unstable against one.", "The values with spin–orbit coupling rest on a further run, with no atom moved and the spins started along c. All the others leave it out.", "The hull is built from a list of measured and predicted phases of these elements, in the same method. Most of those were relaxed by a learned potential and then loosely by DFT, which in a few left the potential's cell as it was.", "The energies of the metals with a U, and of O₂, F₂ and Cl₂, each have a shift that is fitted to measured formation enthalpies.", "In our tests on fluorides of Cr and Co, the method favoured the metal's higher valence by about 0.2 eV per metal atom, which bears on the energy above the hull.", "The formation energy is relative to bcc Cs, bcc Na, W's fitted energy and F₂'s fitted energy.", "Our list of phases has no other structure of this formula, so none was compared.", "The formation energy isn't corrected for spin–orbit coupling.", "The gap in r²SCAN+U may be too narrow, but a U on Mo or W can also open a gap in a crystal that is really a metal.", "The magnetic orders were compared without spin–orbit coupling, which is strong on W, and can change which is lowest.", "r²SCAN+U can choose the wrong magnetic order, or give one to a crystal that really has none."], "caution": "Some of these results are doubtful; see the notes after them.", "values": {"formation_energy_eV_per_atom": -2.915, "energy_above_hull_meV_per_atom": 37, "band_gap_eV": 2.31, "gap_is_direct": true, "least_direct_gap_eV": 2.31, "density_g_per_cm3": 4.08, "volume_Å3_per_atom": 20.49, "magnetic_order": "ferromagnetic", "kind_of_order_is_decided_in_this_method": false, "net_moment_μB_per_formula_unit": 2.0, "band_gap_with_spin_orbit_eV": 2.24, "dimensions_of_bonding": 3, "is_polar": false, "nearest_neighbours_Å": {"W–F": 1.98, "Na–F": 2.32, "Cs–F": 2.99}, "neighbours": {"Cs": "6 F at 2.99 Å [CsF₆ octahedron, angles 77 to 103°]", "Na": "6 F at 2.32 Å [NaF₆ octahedron, angles 72 to 98°]", "W": "6 F at 1.98 Å [WF₆ octahedron, angles 87 to 94°]", "F": "1 W at 1.98 Å, 1 Na at 2.32 Å and 1 Cs at 2.99 Å"}, "shortest_distances_of_other_pairs_Å": {"Na–W": 3.32}, "lowest_mixture_of_other_formulas": [{"formula": "Cs2WF6", "space_group": "P-3m1", "share_of_atoms": 0.5, "formation_energy_eV_per_atom": -2.988, "structure_is_from": "our own calculations"}, {"formula": "Na2WF6", "space_group": "P4_2/mnm", "share_of_atoms": 0.5, "formation_energy_eV_per_atom": -2.916, "structure_is_from": "OQMD"}], "energy_above_that_mixture_meV_per_atom": 37}, "structure": {"cell": {"a": 5.754, "c": 12.863}, "sites": [["Cs", "2b", 0, 0, 0], ["Na", "2c", "1/3", "2/3", 0.25], ["W", "2d", "2/3", "1/3", 0.25], ["F", "12i", 0.0439, 0.395, 0.6609]], "relaxed_in": "r²SCAN+U (U = 3 eV on W)", "before_relaxation": {"source": "a calculated one from the Alexandria database", "space_group": "P-31c", "cell": {"a": 5.917, "c": 12.751}, "sites": [["Cs", "2b", 0, 0, 0], ["Na", "2c", "1/3", "2/3", 0.25], ["W", "2d", "2/3", "1/3", 0.25], ["F", "12i", 0.0446, 0.3968, 0.6588]]}}, "notes_on_the_results": {"notes": ["The lowest orders that were compared lie within 1 meV per magnetic atom of each other, so in this method the crystal would order only below about 10 K, if at all, unless other pairs of spins couple more strongly.", "Through its 6 F, Na shares edges with 3 W. Through its 6 F, W shares edges with 3 Na. That count leaves out Cs.", "The magnetic order is undecided, since the lowest states are too close to rank with confidence.", "Occupations of the d shells' natural orbitals, out of 1 for each spin, with U = 3 eV on W: W, majority 0.98 × 2, 0.27 × 2, 0.19 and minority 0.25 × 2, 0.16, 0.14 × 2.", "The electrons with a U may settle in several states, and this is the lowest that a search found in this cell.", "The band gap is direct, at Γ. Both edges of the gap belong to the majority spin. The valence bands are as high at a point near k = (0.67, −0.33, 0.33), to within 0.01 eV. Here k is in the reciprocal axes of the conventional cell."]}, "run_times": {"relaxation_and_ground_state": ["The learned potential PET-MAD, first guess at the structure, which DFT may not use (18 atoms): 16 s on 4 vCPUs (AMD EPYC).", "r²SCAN+U single point, 5 runs (18 atoms, 32 k-points, spin-polarised): from 10 s to 21 s (both of those: light settings) on 4 vCPUs, summing to 87 s.", "r²SCAN+U single point, 6 runs (spin-polarised): from 5 s to 25 s (both of those: 36 atoms, 16 k-points, light settings) on 16 vCPUs, summing to 79 s.", "r²SCAN+U search for the lowest filling of the orbitals, 2 runs (18 atoms, 12 k-points, spin-polarised, light settings): 11 s to 1.8 min each on 4 vCPUs.", "r²SCAN+U relaxation (18 atoms, 32 k-points, spin-polarised, 6 steps): 11 s on 16 vCPUs (Intel Xeon).", "r²SCAN+U single point (18 atoms, 32 k-points, light settings): 21 s on 4 vCPUs (Intel Xeon).", "r²SCAN+U single point with band energies, 2 runs (18 atoms, 147 k-points, spin-polarised): 18 s (bands at 38 k-points) and 20 s (bands at 22 k-points) on 16 vCPUs (Intel Xeon).", "r²SCAN+U single point with band energies (18 atoms, 32 k-points, bands at 7 k-points, spin-polarised): 13 s on 4 vCPUs (AMD EPYC).", "r²SCAN+U+SOC single point with band energies (18 atoms, 32 k-points, bands at 7 k-points): 10 s on 16 vCPUs (AMD EPYC).", "Together these used 54 vCPU-minutes."]}}